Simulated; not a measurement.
{"formula": "C10H22N2O", "space_group": "C2/c", "property": "band gap", "method": {"name": "HSE06, without phonons or spin–orbit coupling, but for the values that name the coupling", "program": "dft", "known_error": "In our tests on crystals of molecules or rare-gas atoms, HSE06's gap was 2 to 4.6 eV narrower than our G₀W₀'s and 3.8 narrower than one measured band gap, though 0.3 above one edge of absorption."}, "notes": ["HSE06's band edges were sought on its k-mesh, at points where the ground state's bands lie at or near their edges, and where its own levels pointed to a narrower gap. So a place that symmetry doesn't fix is usually taken from those bands, and is only rough.", "Coordinates of k are in the reciprocal axes of the conventional cell."], "structure": {"cell": {"a": 15.426, "b": 4.912, "c": 13.588, "beta": 91.56}, "sites": [["C", "8f", 0.0172, 0.3736, 0.0268], ["C", "8f", 0.1129, 0.4076, 0.0532], ["C", "8f", 0.1251, 0.277, 0.4085], ["C", "8f", 0.1638, 0.477, 0.962], ["C", "8f", 0.1721, 0.2138, 0.3147], ["H", "8f", 0.0165, 0.3566, 0.8026], ["H", "8f", 0.0092, 0.2019, 0.9745], ["H", "8f", 0.0081, 0.1729, 0.3449], ["H", "8f", 0.1191, 0.4271, 0.6073], ["H", "8f", 0.1306, 0.1013, 0.4591], ["H", "8f", 0.1382, 0.2231, 0.0892], ["H", "8f", 0.143, 0.0392, 0.2764], ["H", "8f", 0.1633, 0.305, 0.9105], ["H", "8f", 0.1686, 0.3895, 0.2655], ["H", "8f", 0.2403, 0.1693, 0.3311], ["H", "8f", 0.2317, 0.4818, 0.482], ["O", "4e", 0, 0.7733, 0.25], ["N", "8f", 0.0332, 0.3311, 0.3851]], "relaxed_in": "r²SCAN+rVV10", "starting_structure": "a measured one from the Crystallography Open Database"}, "values": {"band_gap_eV": 6.32, "gap_type": "indirect", "valence_top_at": "near k = (0, 0.5, 0)", "conduction_bottom_at": "Γ", "least_direct_gap_eV": 6.48, "least_direct_gap_at": "Γ", "band_gap_with_spin_orbit_eV": 6.32}, "ground_state": {"method": "r²SCAN+rVV10", "program": "dft", "energy_above_hull_meV_per_atom": 65, "band_gap_eV": 5.22, "magnetic_order": "none"}, "notes_on_the_results": {"notes": ["Spin–orbit coupling doesn't change the gap in r²SCAN on this structure, and so is taken not to change HSE06's.", "The remaining notes are on the crystal's structure and ground state.", "Its volume ends 7% smaller than in the measured structure from which it began. The calculation leaves out thermal and zero-point expansion."]}, "run_times": {"this_property": ["HSE06 single point with band energies (70 atoms, 15 k-points, bands at 6 k-points): 24 s on 16 vCPUs (AMD EPYC).", "r²SCAN single point, 2 runs (70 atoms): 7 s (24 k-points) and 9 s (80 k-points) on 16 vCPUs (AMD EPYC).", "r²SCAN single point with band energies, 2 runs (70 atoms, 24 k-points): 7 s (bands at 14 k-points) and 12 s (bands at 35 k-points) on 16 vCPUs (AMD EPYC).", "r²SCAN+SOC single point with band energies (70 atoms, 24 k-points, with a search for the band edges over many further k-points): 17 s on 16 vCPUs (AMD EPYC).", "Together these used 20 vCPU-minutes.", "Of these, the runs added for a study of the band edges with spin–orbit coupling (methods run: r²SCAN, r²SCAN+SOC) used 14 vCPU-minutes.", "A calculation may also rest on runs that weren't added for it."]}}